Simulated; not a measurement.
{"material": "amorphous Dy₀.₆Al₀.₄O₁.₅ on monolayer WS₂", "family": "amorphous insulators on monolayer channels", "design": {"channel": "WS2", "host": "Dy", "guest": "Al", "share": 0.4, "nitrogen": 0}, "what": "one periodic stack of amorphous Dy₀.₆Al₀.₄O₁.₅ and monolayer WS₂, with two interfaces", "formula": "Al19Dy29W12H8O76S24", "method": "A stack is periodic, with one perfect trigonal prismatic sheet of 12 formula units between the two faces of a film of the insulator. The film was melted and quenched alone by the learned potential PET-MAD, with every mass set to 25 u, and four hydrogens on each face, which extra anions balance (two H₂O in an oxide). Restraints kept it within 21 Å, the anions apart, and each hydrogen on an anion near its face. That potential, with D3's dispersion, laid the sheet on the film and set the stack's height. Then r²SCAN+rVV10 relaxed its atoms for up to about eight steps at Γ, and r²SCAN at one other k-point lined up the sheet and the film's middle by the potentials at their atoms. The insulator's edges are medians over 6 cells of the glass alone, which PET-MAD quenched and r²SCAN relaxed. They are from PBE0 with 1/ε∞ of exact exchange, in one snapshot of PET-MAD's zero-point and 300 K vibrations. The sheet is cut from the 2H crystal, as r²SCAN+rVV10 relaxes that. Its edges are the free sheet's in HSE06, each moved as spin–orbit coupling moves r²SCAN's. The code is our DFT code, but for the crystal, the spin–orbit shifts and the glass's ε∞, which are VASP's.", "check_against_measurements": {"summary": "This method failed its check, against 20 barriers for holes by photoemission on MoS₂ and WS₂ of one or more layers. A change of insulator was 1.31 eV off (root mean square), where 0.5 was allowed and predicting no change gives 1.28. The values were 1.0 eV off, and the worst, one each of TiO₂ and ZnO, 2.5 eV. Three changes of channel on silica were 0.95 eV off, against 0.57. Six conduction edges by internal photoemission were from 0.4 eV too low to 1.4 eV too high. These figures are from before hydrogen was tethered to the anions in the melt. The channel's gap, which the barrier for electrons subtracts, is unchecked, as are the density, the permittivity and the bonds.", "properties": {}}, "known_limit": "Where our DFT code holds a lanthanide's 4f shell in the core, it uses pslibrary's PAW files with an added f projector. That projector was set by agreement with VASP, so a repeat in VASP isn't wholly independent.", "caveats": ["The barriers rest on the dipoles of the film's faces, which the potential and the assumed amount of hydrogen set, and the standard errors leave that out. The potential feels no long-range field, and nothing keeps a film unpolarised. So a stack's barriers are for the film's middle, between faces whose own can differ by 2 eV. An insulator that is grown on a sheet may meet it quite differently, and its screening of the sheet's gap isn't included.", "A stack has a gap if r²SCAN gives it over 0.3 eV at its one k-point. The others are averaged in, and the mean is unsound if they are the majority.", "The learned potential treated Dy as Y. DFT has Dy with its 4f shell in the core, so the edges leave out any 4f levels.", "By our own rule, a cell is partly crystallised if its cations' strongest Bragg peak is over half a perfect crystal's. Glassy ones have 0.15 to 0.4 of it, and some lie between.", "The hybrid's gaps of these glasses can miss those of real films by about 2 eV either way. Silica's is 9.9 eV against a measured 8.9 (Afanas'ev and Stesmans, 2000).", "The quick quench leaves defects in some films, such as molecules of water, or silicon with under four anions."], "this_stack": {"electron_barrier_ev": 2.715, "hole_barrier_ev": 1.443, "r2scan_gap_at_one_k_point_ev": 2.235}, "mean_of_all_stacks": {"electron_barrier_ev": 2.93, "hole_barrier_ev": 1.237, "percent_with_a_gap": 100.0}, "partly_crystallised": false, "strongest_bragg_peak_of_the_cations": 0.182, "closest_pair_across_without_hydrogen": {"atoms": "S–O", "angstrom": 2.98}, "hydrogens_on_no_anion": 0, "oxygens_with_two_or_more_hydrogens": 0, "quench_ps": 14.7, "structure_from_learned_potential": {"lattice_angstrom": [[10.97, 0.0, 0.0], [-5.485, 9.5, 0.0], [0.0, 0.0, 25.904]], "sites_fractional": [["W", 0.1637, 0.6554, 0.0541], ["S", 0.8325, 0.324, 0.9944], ["S", 0.8333, 0.3253, 0.1152], ["W", 0.3331, 0.9919, 0.0544], ["S", 0.9988, 0.6572, 0.9937], ["S", 0.9996, 0.6581, 0.1146], ["W", 0.1662, 0.1576, 0.0544], ["S", 0.8328, 0.8248, 0.9937], ["S", 0.8326, 0.8239, 0.1145], ["W", 0.3325, 0.4907, 0.054], ["S", 0.9993, 0.1576, 0.9944], ["S", 0.0001, 0.1577, 0.1153], ["W", 0.5011, 0.8243, 0.0541], ["S", 0.1653, 0.4901, 0.9938], ["S", 0.1667, 0.4913, 0.1147], ["W", 0.4995, 0.3243, 0.0544], ["S", 0.1668, 0.9911, 0.9939], ["S", 0.1661, 0.9906, 0.1145], ["W", 0.6664, 0.6575, 0.0539], ["S", 0.3328, 0.3239, 0.9938], ["S", 0.3327, 0.3251, 0.1144], ["W", 0.8327, 0.9908, 0.0546], ["S", 0.4993, 0.6577, 0.9936], ["S", 0.4995, 0.6571, 0.1141], ["W", 0.666, 0.1576, 0.0549], ["S", 0.3324, 0.8235, 0.9949], ["S", 0.3322, 0.8224, 0.1132], ["W", 0.8324, 0.4912, 0.0544], ["S", 0.4998, 0.1575, 0.9942], ["S", 0.4988, 0.158, 0.1153], ["W", 0.999, 0.8238, 0.0541], ["S", 0.6659, 0.4904, 0.9938], ["S", 0.6658, 0.4916, 0.1148], ["W", 0.9993, 0.3241, 0.0548], ["S", 0.6664, 0.9916, 0.9942], ["S", 0.6656, 0.9905, 0.1149], ["O", 0.8429, 0.6265, 0.662], ["Al", 0.2557, 0.717, 0.2476], ["Al", 0.0155, 0.7512, 0.4012], ["Dy", 0.7509, 0.7302, 0.5084], ["O", 0.5367, 0.0816, 0.2928], ["Dy", 0.2106, 0.6304, 0.4765], ["O", 0.321, 0.2142, 0.7016], ["O", 0.5417, 0.5525, 0.5823], ["O", 0.2988, 0.7637, 0.3132], ["O", 0.0552, 0.2539, 0.5682], ["Dy", 0.4691, 0.484, 0.4023], ["O", 0.0575, 0.4425, 0.8198], ["O", 0.905, 0.5663, 0.3843], ["Dy", 0.3473, 0.0885, 0.631], ["O", 0.8546, 0.3884, 0.5779], ["Dy", 0.2404, 0.3225, 0.5113], ["O", 0.0939, 0.9794, 0.6567], ["O", 0.5538, 0.413, 0.7897], ["Dy", 0.1204, 0.4186, 0.7351], ["O", 0.6269, 0.6913, 0.4268], ["O", 0.4786, 0.1427, 0.5264], ["O", 0.5505, 0.3044, 0.6316], ["Dy", 0.9884, 0.4055, 0.2825], ["O", 0.6028, 0.8476, 0.2904], ["Dy", 0.7192, 0.0693, 0.3312], ["O", 0.0756, 0.6319, 0.5405], ["Al", 0.8982, 0.5085, 0.5268], ["O", 0.1883, 0.3803, 0.2727], ["O", 0.3281, 0.8925, 0.2269], ["Al", 0.763, 0.517, 0.3394], ["O", 0.3013, 0.1361, 0.8708], ["Dy", 0.2825, 0.9858, 0.4864], ["Al", 0.3208, 0.9869, 0.8515], ["O", 0.8043, 0.9494, 0.381], ["O", 0.3945, 0.0773, 0.4129], ["O", 0.3775, 0.6486, 0.2329], ["Al", 0.7628, 0.2512, 0.7646], ["O", 0.7572, 0.2476, 0.3901], ["O", 0.1457, 0.8608, 0.8365], ["O", 0.42, 0.0821, 0.7969], ["O", 0.4248, 0.9319, 0.8801], ["Dy", 0.124, 0.1721, 0.2952], ["O", 0.7539, 0.5276, 0.5132], ["O", 0.1428, 0.6437, 0.7388], ["O", 0.167, 0.2319, 0.374], ["O", 0.152, 0.0863, 0.4932], ["Al", 0.7951, 0.7123, 0.8139], ["O", 0.9347, 0.4294, 0.4726], ["O", 0.8504, 0.9799, 0.4917], ["Al", 0.218, 0.7924, 0.5756], ["O", 0.7603, 0.6731, 0.3333], ["O", 0.5616, 0.7741, 0.5176], ["Al", 0.5105, 0.5371, 0.762], ["O", 0.4161, 0.5859, 0.3354], ["Al", 0.4665, 0.0255, 0.7399], ["O", 0.0916, 0.5825, 0.2363], ["O", 0.9132, 0.1707, 0.2896], ["Al", 0.1342, 0.3551, 0.4036], ["O", 0.4522, 0.3649, 0.474], ["O", 0.3252, 0.4325, 0.7688], ["O", 0.8086, 0.5773, 0.8447], ["O", 0.6823, 0.2537, 0.8276], ["O", 0.0485, 0.4268, 0.3696], ["Dy", 0.5481, 0.361, 0.5511], ["O", 0.6294, 0.1765, 0.7172], ["Dy", 0.0869, 0.4627, 0.6061], ["O", 0.7775, 0.4117, 0.2917], ["Dy", 0.8721, 0.1993, 0.5183], ["Dy", 0.5263, 0.29, 0.285], ["Dy", 0.0344, 0.6284, 0.8074], ["O", 0.2572, 0.5151, 0.6663], ["O", 0.3344, 0.8231, 0.5197], ["O", 0.6339, 0.6904, 0.794], ["Al", 0.0373, 0.9169, 0.8056], ["Al", 0.4609, 0.6524, 0.5662], ["Dy", 0.013, 0.0412, 0.4278], ["O", 0.1558, 0.6894, 0.6331], ["O", 0.118, 0.0678, 0.7696], ["O", 0.3867, 0.9171, 0.6134], ["Al", 0.7073, 0.4241, 0.8101], ["O", 0.5922, 0.3899, 0.3673], ["Dy", 0.7105, 0.7294, 0.6467], ["Dy", 0.3584, 0.7597, 0.6785], ["O", 0.1629, 0.7739, 0.4345], ["Dy", 0.8497, 0.1294, 0.6692], ["O", 0.0386, 0.2501, 0.4567], ["Dy", 0.3027, 0.9637, 0.3417], ["O", 0.4725, 0.4344, 0.2571], ["O", 0.0761, 0.222, 0.6872], ["O", 0.7847, 0.9138, 0.6991], ["O", 0.8453, 0.1544, 0.763], ["O", 0.5137, 0.7652, 0.6202], ["O", 0.6584, 0.089, 0.4838], ["Dy", 0.6392, 0.9057, 0.4467], ["Dy", 0.0404, 0.0207, 0.5713], ["Dy", 0.056, 0.7672, 0.6881], ["O", 0.3082, 0.2524, 0.5837], ["O", 0.7596, 0.0856, 0.5933], ["Dy", 0.3763, 0.4021, 0.6517], ["Dy", 0.7608, 0.4035, 0.6632], ["Al", 0.4495, 0.7606, 0.3336], ["O", 0.3029, 0.1317, 0.2956], ["O", 0.5128, 0.8929, 0.7451], ["O", 0.8243, 0.4352, 0.7602], ["Dy", 0.7141, 0.9225, 0.7739], ["O", 0.9434, 0.7569, 0.7676], ["O", 0.8785, 0.8902, 0.8324], ["Al", 0.774, 0.7744, 0.385], ["Al", 0.1336, 0.1074, 0.703], ["Al", 0.3678, 0.5033, 0.2727], ["O", 0.2792, 0.4854, 0.4386], ["O", 0.2826, 0.5379, 0.5488], ["O", 0.1779, 0.9275, 0.5668], ["O", 0.8974, 0.7884, 0.4356], ["O", 0.8497, 0.823, 0.5795], ["Dy", 0.3368, 0.2382, 0.7886], ["O", 0.3111, 0.9437, 0.7034], ["Dy", 0.5536, 0.9652, 0.5605], ["Al", 0.9055, 0.4099, 0.4052], ["O", 0.9397, 0.3637, 0.6765], ["O", 0.0834, 0.9062, 0.3631], ["Dy", 0.583, 0.2322, 0.4409], ["O", 0.5137, 0.8911, 0.3811], ["O", 0.5501, 0.5618, 0.6971], ["H", 0.6563, 0.7996, 0.2882], ["H", 0.4853, 0.0179, 0.264], ["H", 0.3071, 0.916, 0.1937], ["H", 0.4733, 0.7246, 0.2284], ["H", 0.2672, 0.1424, 0.9043], ["H", 0.0383, 0.3743, 0.8463], ["H", 0.4104, 0.8929, 0.9142], ["H", 0.5829, 0.1779, 0.829]]}, "structure_after_r2scan": {"lattice_angstrom": [[10.97, 0.0, 0.0], [-5.485, 9.5, 0.0], [0.0, 0.0, 25.904]], "sites_fractional": [["W", 0.1626, 0.6274, 0.069], ["S", 0.8308, 0.2947, 0.0091], ["S", 0.8313, 0.296, 0.1304], ["W", 0.3311, 0.9623, 0.069], ["S", 0.9966, 0.6276, 0.008], ["S", 0.9971, 0.6291, 0.1296], ["W", 0.1643, 0.129, 0.069], ["S", 0.8303, 0.7954, 0.0083], ["S", 0.8311, 0.7946, 0.1296], ["W", 0.3307, 0.4619, 0.0693], ["S", 0.9972, 0.1288, 0.0088], ["S", 0.9979, 0.1283, 0.1301], ["W", 0.4982, 0.7947, 0.069], ["S", 0.1636, 0.461, 0.0086], ["S", 0.1645, 0.4627, 0.1301], ["W", 0.4975, 0.2952, 0.0695], ["S", 0.1646, 0.9623, 0.0082], ["S", 0.1632, 0.9614, 0.1291], ["W", 0.6643, 0.6281, 0.069], ["S", 0.3312, 0.2954, 0.0086], ["S", 0.3302, 0.2952, 0.13], ["W", 0.8307, 0.9617, 0.0693], ["S", 0.4975, 0.628, 0.0084], ["S", 0.4986, 0.6282, 0.1295], ["W", 0.6641, 0.1284, 0.0697], ["S", 0.3307, 0.7946, 0.0087], ["S", 0.3302, 0.7942, 0.1286], ["W", 0.8309, 0.4622, 0.0693], ["S", 0.4984, 0.1292, 0.0089], ["S", 0.497, 0.1285, 0.1303], ["W", 0.9969, 0.7944, 0.0685], ["S", 0.6639, 0.4611, 0.0086], ["S", 0.6643, 0.462, 0.1301], ["W", 0.9979, 0.2954, 0.0696], ["S", 0.6644, 0.9625, 0.0087], ["S", 0.6638, 0.961, 0.1302], ["O", 0.8409, 0.6276, 0.6576], ["Al", 0.2468, 0.7235, 0.2491], ["Al", 0.0154, 0.7584, 0.3973], ["Dy", 0.7434, 0.727, 0.5046], ["O", 0.5399, 0.0967, 0.2885], ["Dy", 0.2102, 0.6356, 0.4723], ["O", 0.3286, 0.217, 0.6973], ["O", 0.5595, 0.5723, 0.5703], ["O", 0.2938, 0.7651, 0.3145], ["O", 0.0535, 0.2521, 0.5688], ["Dy", 0.4701, 0.492, 0.3982], ["O", 0.0747, 0.4624, 0.8175], ["O", 0.9044, 0.5727, 0.3802], ["Dy", 0.3498, 0.0947, 0.626], ["O", 0.8596, 0.394, 0.5731], ["Dy", 0.244, 0.3284, 0.5071], ["O", 0.094, 0.9883, 0.6513], ["O", 0.56, 0.4199, 0.7827], ["Dy", 0.1192, 0.4291, 0.7316], ["O", 0.6268, 0.6988, 0.423], ["O", 0.4772, 0.1465, 0.5193], ["O", 0.5583, 0.294, 0.6237], ["Dy", 0.984, 0.4104, 0.2812], ["O", 0.5975, 0.8573, 0.2856], ["Dy", 0.717, 0.0789, 0.3284], ["O", 0.0776, 0.6375, 0.5372], ["Al", 0.9007, 0.5138, 0.5221], ["O", 0.1872, 0.3898, 0.2694], ["O", 0.2972, 0.9014, 0.2365], ["Al", 0.7636, 0.5257, 0.3349], ["O", 0.2953, 0.1482, 0.8661], ["Dy", 0.2813, 0.9888, 0.4798], ["Al", 0.315, 0.9968, 0.8511], ["O", 0.8058, 0.9579, 0.3768], ["O", 0.3949, 0.0834, 0.4065], ["O", 0.3735, 0.6638, 0.2313], ["Al", 0.7667, 0.2563, 0.7599], ["O", 0.7577, 0.2577, 0.3856], ["O", 0.1425, 0.8686, 0.8339], ["O", 0.4206, 0.084, 0.7967], ["O", 0.4054, 0.9475, 0.8914], ["Dy", 0.1209, 0.1807, 0.2911], ["O", 0.7551, 0.5281, 0.5066], ["O", 0.1414, 0.6536, 0.734], ["O", 0.1636, 0.2377, 0.3697], ["O", 0.1554, 0.0937, 0.4886], ["Al", 0.7952, 0.7196, 0.8064], ["O", 0.9444, 0.4387, 0.4686], ["O", 0.8553, 0.9885, 0.4889], ["Al", 0.2197, 0.8006, 0.5709], ["O", 0.7627, 0.6826, 0.329], ["O", 0.5621, 0.7869, 0.5133], ["Al", 0.5144, 0.5408, 0.7533], ["O", 0.4185, 0.5944, 0.3313], ["Al", 0.4666, 0.0328, 0.7376], ["O", 0.087, 0.5883, 0.2337], ["O", 0.9098, 0.1792, 0.2857], ["Al", 0.1349, 0.3617, 0.4006], ["O", 0.4521, 0.369, 0.4688], ["O", 0.3292, 0.437, 0.7613], ["O", 0.8096, 0.5868, 0.8386], ["O", 0.6876, 0.2609, 0.8235], ["O", 0.0488, 0.4329, 0.3665], ["Dy", 0.5492, 0.3663, 0.547], ["O", 0.6253, 0.1882, 0.7166], ["Dy", 0.09, 0.4759, 0.6016], ["O", 0.7776, 0.4213, 0.2868], ["Dy", 0.8754, 0.2068, 0.5152], ["Dy", 0.5273, 0.3054, 0.2799], ["Dy", 0.0362, 0.6382, 0.8035], ["O", 0.2545, 0.5292, 0.6635], ["O", 0.3339, 0.8288, 0.515], ["O", 0.6376, 0.6986, 0.7825], ["Al", 0.0372, 0.925, 0.801], ["Al", 0.4636, 0.6608, 0.561], ["Dy", 0.0144, 0.0481, 0.4236], ["O", 0.1564, 0.699, 0.6287], ["O", 0.1216, 0.0757, 0.765], ["O", 0.3872, 0.9221, 0.6086], ["Al", 0.7125, 0.4308, 0.8049], ["O", 0.5906, 0.3986, 0.3612], ["Dy", 0.7086, 0.7306, 0.64], ["Dy", 0.3603, 0.7704, 0.674], ["O", 0.1585, 0.777, 0.4321], ["Dy", 0.8762, 0.1427, 0.6584], ["O", 0.0435, 0.257, 0.4543], ["Dy", 0.3016, 0.9753, 0.3342], ["O", 0.4733, 0.4498, 0.2497], ["O", 0.1028, 0.2436, 0.6825], ["O", 0.7928, 0.924, 0.6897], ["O", 0.8557, 0.1661, 0.7537], ["O", 0.5125, 0.7665, 0.6165], ["O", 0.6645, 0.102, 0.4791], ["Dy", 0.6465, 0.9173, 0.4434], ["Dy", 0.0375, 0.0213, 0.5641], ["Dy", 0.0539, 0.7732, 0.683], ["O", 0.3192, 0.2682, 0.5795], ["O", 0.76, 0.0906, 0.588], ["Dy", 0.3532, 0.3991, 0.65], ["Dy", 0.7621, 0.4043, 0.6582], ["Al", 0.4495, 0.7682, 0.3318], ["O", 0.3045, 0.1482, 0.2903], ["O", 0.5172, 0.9023, 0.7407], ["O", 0.8357, 0.4423, 0.7573], ["Dy", 0.7225, 0.9333, 0.7639], ["O", 0.9467, 0.7663, 0.7621], ["O", 0.8758, 0.897, 0.8255], ["Al", 0.7739, 0.7821, 0.381], ["Al", 0.1412, 0.1141, 0.6989], ["Al", 0.3664, 0.5137, 0.2685], ["O", 0.2815, 0.4914, 0.4348], ["O", 0.2842, 0.5416, 0.5456], ["O", 0.1816, 0.9366, 0.5618], ["O", 0.8966, 0.7953, 0.4314], ["O", 0.8513, 0.8229, 0.5742], ["Dy", 0.3425, 0.2455, 0.7834], ["O", 0.3137, 0.9523, 0.6996], ["Dy", 0.5537, 0.9761, 0.5546], ["Al", 0.9064, 0.4182, 0.4019], ["O", 0.9442, 0.3687, 0.671], ["O", 0.0864, 0.9148, 0.3598], ["Dy", 0.5803, 0.2394, 0.4367], ["O", 0.5191, 0.9005, 0.3779], ["O", 0.5454, 0.5548, 0.6877], ["H", 0.652, 0.8102, 0.2824], ["H", 0.4889, 0.0329, 0.2603], ["H", 0.2601, 0.9329, 0.2092], ["H", 0.4698, 0.7427, 0.2314], ["H", 0.2588, 0.1588, 0.8984], ["H", 0.0631, 0.397, 0.8443], ["H", 0.3688, 0.8872, 0.9209], ["H", 0.5882, 0.1855, 0.8257]]}, "definitions": "The barrier for holes is the channel's valence edge less the insulator's, and that for electrons is the insulator's conduction edge less the channel's. By our own rule, the glass's valence edge passes over one filled level for every 20 anions, which in oxides usually puts it 0.2 to 0.7 eV under the highest, and with nitrogen can put it further. Its conduction edge passes over up to as many empty levels that are spread over fewer than ten atoms.", "run_times": ["r²SCAN and HSE06 on the channel in our DFT code, 2 runs (3 to 12 atoms): 22 to 28 s each on 16 vCPUs (AMD EPYC, Intel Xeon).", "melt, quench and vibrations of the glass with PET-MAD, 6 runs (105 atoms): 849 to 992 s each on 4 vCPUs (Intel Xeon).", "r²SCAN relaxation of the glass in our DFT code, 6 runs (105 atoms): 105 to 225 s each on 16 vCPUs (AMD EPYC).", "levels of the glass in our DFT code, once with HSE06 and twice with dielectric-dependent PBE0, 6 runs (105 atoms): 198 to 584 s each on 16 vCPUs (AMD EPYC, Intel Xeon).", "melt and quench of the film with PET-MAD, 16 runs (132 atoms): 910 to 2,129 s each on 4 vCPUs (AMD EPYC, Intel Xeon).", "relaxation of the sheet on the film with PET-MAD and D3, 16 runs (168 atoms): 279 to 630 s each on 4 vCPUs (AMD EPYC, Intel Xeon).", "r²SCAN+rVV10 relaxation of the stack in our DFT code, 16 runs (168 atoms): 64 to 217 s each on 16 vCPUs (AMD EPYC, Intel Xeon)."]}